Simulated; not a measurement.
{"material": "amorphous SiO₂/largely crystalline HfO₂ with an oxide layer of 75% Ca and 25% Na", "family": "dipole layers between amorphous silica and largely crystalline hafnia", "design": {"dopant": "Ca", "codopant": "Na", "share": 25}, "added_cations_1e14_per_cm2": {"Ca": 5.44, "Na": 1.81}, "method": "Learned potentials made this structure. NEP89 quenched the two films, and PET-MAD relaxed them, and then, with every mass set to 25 u, melted the middle of the stack at 5000 K, held it at 3200 K for 4.5 ps, cooled it to 1400 K in 9 ps and then to 100 K, and relaxed it. r²SCAN at 500 eV (PAW, Γ point, dipole correction) then relaxed it for up to 12 steps, towards 0.12 eV/Å. Atoms tagged 0 stayed where the potentials put them, and those tagged 2 moved as one body. The undoped stacks' and crystalline oxides' values were calculated beforehand in the DFT code, with the same PAW files. A threshold shift is the vacuum step of a blank, which is the same stack with a layer of HfO₂, less this stack's.", "check_against_measurements": "This method missed its check: for six elements, differences between mean shifts were 0.32 V off, where 0.25 was allowed and predicting no change gives 0.44. That supports a large change's direction, and not its size. The other quantities are unchecked. No measured shift was compared for Ca. No measured shift was compared for Na.", "limits": "There is no silicon channel, gate metal or fixed charge, and the layer was put at the interface by hand. The potentials have no explicit long-range electrostatics. PET-MAD's energies favour large dipoles more than r²SCAN's do, so it probably exaggerates differences between layers. The slab's free faces can set its gap. The melt's height is fixed by an assumed volume for each oxide, which the added thickness mostly repeats.", "note": "This is one small glass. Its step scatters from glass to glass by 0.6 to 1.2 V, depending on the layer, so only the mean of many is a prediction. A state's shares are as the DFT code divides it among the atoms, and another division would give other shares.", "zero_of_the_shifts": "The blank only adds HfO₂ to HfO₂, which should shift nothing, yet its vacuum step lies 0.26 ± 0.05 V from that of the stack with no layer, for an unknown cause. So the zero of these shifts is unsure by about that much, and those from the blank were mostly more negative than the measured ones.", "threshold_shift_of_all_cells_V": {"mean": -1.138, "standard_error": 0.086, "cells": 128, "mean_from_the_stack_with_no_layer": -0.874}, "r2SCAN": {"vacuum_step_hafnia_less_silica_eV": 0.132, "slab_gap_eV": 3.663, "highest_filled_state_shares": {"O": 0.95, "Si": 0.0, "Hf": 0.05, "Ca": 0.0, "Na": 0.0}, "lowest_empty_state_shares": {"O": 0.61, "Si": 0.32, "Hf": 0.01, "Ca": 0.04, "Na": 0.02}, "threshold_shift_V": -1.187, "largest_force_left_eV_per_angstrom": 0.07, "dopants": {"Ca": {"effective_coordination_number": 4.97, "oxygen_bond_angstrom": 2.355, "share_of_its_oxygens_on_Si": 0.65, "share_of_its_oxygens_on_Hf": 0.58}, "Na": {"effective_coordination_number": 4.45, "oxygen_bond_angstrom": 2.468, "share_of_its_oxygens_on_Si": 0.5, "share_of_its_oxygens_on_Hf": 0.5}}, "Si_O_Si_bridges": 41, "oxygens_on_one_Si": 14, "O_O_bonds": 0}, "structure_from_the_learned_potentials": {"cell_angstrom": [10.5, 10.5, 29.0], "elements": "O Si O O O Si Si Si Si O O Si O O Si O O Si O O O Si O O O O O Si Si Si O O O O O Si O Si O Si O O O Si Si O O O Si Si O O Si O Si O O O O O O Si O O Si O O O O O O Si Hf O O Hf O Hf O Hf O O Hf O Hf O O O O O Hf Hf Hf O O Hf O O O Hf O Hf O Hf O O O O Hf Hf Hf Hf O Hf O O O Hf O O O O O Hf O Hf O O O O Hf O O O O Hf O O O O O Hf O O O Ca O O O Ca Ca Ca O Na Ca O Na Ca O", "tags": "000101101000011110101101111000110100010111000001100111101000011001010111222211211122221111112221221122221111221112222112212122111112211121222211111111111111111", "positions_angstrom": [[9.705, 2.914, 5.554], [5.353, 4.503, 6.965], [2.316, 9.972, 6.078], [6.115, 3.364, 10.743], [0.91, 6.389, 7.894], [8.534, 8.216, 13.716], [4.98, 2.172, 10.934], [0.956, 6.766, 6.295], [9.692, 6.133, 11.925], [6.154, 0.969, 8.16], [7.594, 1.298, 5.992], [10.492, 2.656, 8.704], [0.578, 3.699, 7.609], [7.088, 8.658, 10.368], [5.572, 0.837, 15.128], [1.708, 7.501, 10.125], [2.382, 10.04, 10.308], [9.18, 1.547, 6.33], [4.138, 1.972, 9.557], [6.654, 5.392, 6.585], [0.857, 3.381, 11.949], [2.322, 8.62, 11.115], [1.204, 1.643, 9.082], [3.692, 8.25, 11.82], [9.03, 9.424, 12.708], [4.237, 2.344, 12.302], [9.013, 4.646, 12.109], [7.882, 5.614, 7.591], [3.874, 9.891, 6.615], [2.011, 6.292, 9.08], [9.31, 6.845, 13.324], [6.514, 6.058, 10.415], [5.508, 2.968, 6.448], [0.789, 5.969, 11.997], [10.183, 0.298, 5.981], [0.75, 9.684, 6.544], [4.953, 0.424, 5.912], [7.614, 7.251, 9.9], [9.308, 1.839, 7.929], [1.746, 4.701, 11.585], [10.421, 10.494, 10.75], [5.523, 10.333, 16.407], [0.666, 5.363, 5.472], [6.073, 1.426, 6.594], [3.725, 6.947, 6.777], [9.153, 5.271, 6.746], [5.13, 4.514, 8.586], [2.053, 4.92, 9.975], [9.727, 3.194, 11.646], [10.303, 4.247, 6.287], [4.221, 5.457, 6.32], [9.76, 3.22, 10.013], [1.066, 0.087, 9.531], [2.081, 9.926, 16.715], [6.321, 4.597, 9.694], [3.804, 10.355, 8.179], [0.386, 0.543, 13.583], [2.442, 7.147, 5.841], [4.506, 8.368, 6.54], [0.769, 9.697, 8.177], [0.193, 8.203, 6.078], [0.079, 10.045, 12.387], [8.877, 2.058, 12.319], [7.91, 7.113, 8.241], [4.909, 0.551, 9.129], [1.183, 8.821, 12.314], [7.689, 4.542, 8.812], [3.018, 4.828, 12.559], [3.37, 6.848, 8.374], [5.602, 0.533, 10.672], [9.058, 6.857, 10.641], [9.273, 9.18, 16.71], [0.86, 6.519, 23.09], [0.851, 2.517, 21.521], [0.859, 5.042, 21.706], [4.358, 1.265, 23.102], [9.422, 3.809, 19.931], [2.85, 8.121, 16.684], [2.609, 5.369, 23.522], [0.727, 2.95, 19.297], [4.126, 7.884, 15.173], [5.296, 4.329, 14.561], [6.107, 3.928, 21.996], [6.11, 0.117, 23.528], [0.856, 1.262, 23.101], [7.856, 10.296, 21.707], [4.101, 1.598, 14.927], [2.648, 3.584, 19.854], [9.525, 6.496, 19.169], [7.106, 6.35, 18.501], [1.195, 5.278, 16.379], [5.244, 10.106, 18.418], [7.858, 6.518, 23.092], [4.354, 7.766, 21.514], [0.858, 10.297, 21.7], [6.199, 3.718, 16.44], [2.606, 2.559, 23.476], [7.853, 2.518, 21.516], [8.941, 8.722, 15.181], [0.69, 10.454, 18.314], [6.11, 7.808, 23.469], [7.857, 1.267, 23.1], [4.359, 10.293, 21.713], [2.608, 3.927, 22.0], [1.456, 1.734, 17.879], [1.869, 9.202, 19.444], [6.431, 1.21, 18.867], [0.31, 4.303, 17.924], [6.107, 9.18, 21.997], [9.607, 9.183, 21.986], [3.71, 3.406, 13.973], [4.449, 2.652, 19.341], [9.769, 0.215, 16.633], [4.358, 6.513, 23.097], [2.601, 7.811, 23.467], [9.6, 2.563, 23.478], [7.853, 7.768, 21.507], [8.74, 5.238, 17.733], [7.168, 5.429, 16.057], [9.609, 5.373, 23.52], [4.357, 5.042, 21.706], [6.24, 9.008, 19.859], [9.608, 7.814, 23.457], [0.721, 7.544, 19.33], [4.354, 2.514, 21.517], [2.606, 9.179, 21.992], [1.966, 6.584, 17.986], [9.789, 5.641, 16.084], [6.166, 3.6, 19.95], [7.896, 8.86, 17.515], [7.922, 7.91, 19.379], [9.609, 0.119, 23.518], [6.108, 5.367, 23.52], [9.672, 9.004, 19.869], [0.022, 8.477, 17.497], [7.964, 2.331, 19.44], [2.603, 0.116, 23.521], [4.51, 8.242, 17.854], [7.857, 5.046, 21.704], [0.86, 7.768, 21.503], [6.105, 2.559, 23.471], [9.606, 3.93, 22.001], [7.85, 3.41, 17.686], [3.847, 0.798, 19.009], [6.995, 7.75, 13.688], [6.125, 7.824, 16.15], [9.813, 1.326, 19.272], [1.709, 6.916, 15.412], [6.698, 2.033, 15.454], [2.861, 7.031, 13.589], [8.532, 0.946, 14.256], [1.732, 1.25, 15.575], [4.641, 3.583, 17.572], [8.08, 0.274, 10.264], [7.264, 5.406, 13.835], [6.263, 0.116, 13.858], [4.811, 6.602, 19.484], [5.741, 9.131, 12.222], [2.133, 3.803, 15.209]]}, "structure_after_r2SCAN": {"cell_angstrom": [10.5, 10.5, 29.0], "elements": "O Si O O O Si Si Si Si O O Si O O Si O O Si O O O Si O O O O O Si Si Si O O O O O Si O Si O Si O O O Si Si O O O Si Si O O Si O Si O O O O O O Si O O Si O O O O O O Si Hf O O Hf O Hf O Hf O O Hf O Hf O O O O O Hf Hf Hf O O Hf O O O Hf O Hf O Hf O O O O Hf Hf Hf Hf O Hf O O O Hf O O O O O Hf O Hf O O O O Hf O O O O Hf O O O O O Hf O O O Ca O O O Ca Ca Ca O Na Ca O Na Ca O", "tags": "000101101000011110101101111000110100010111000001100111101000011001010111222211211122221111112221221122221111221112222112212122111112211121222211111111111111111", "positions_angstrom": [[9.705, 2.914, 5.554], [5.353, 4.503, 6.965], [2.316, 9.972, 6.078], [6.09, 3.365, 10.749], [0.91, 6.389, 7.894], [8.492, 8.183, 13.573], [4.952, 2.165, 10.901], [0.956, 6.766, 6.295], [9.707, 6.094, 11.886], [6.154, 0.969, 8.16], [7.594, 1.298, 5.992], [10.492, 2.656, 8.704], [0.578, 3.699, 7.609], [7.094, 8.658, 10.344], [5.587, 0.789, 14.964], [1.671, 7.5, 10.098], [2.393, 10.04, 10.282], [9.18, 1.547, 6.33], [4.149, 1.985, 9.502], [6.654, 5.392, 6.585], [0.862, 3.326, 11.908], [2.315, 8.612, 11.073], [1.204, 1.643, 9.082], [3.695, 8.198, 11.715], [9.03, 9.396, 12.593], [4.122, 2.278, 12.211], [9.022, 4.61, 12.08], [7.882, 5.614, 7.591], [3.874, 9.891, 6.615], [2.011, 6.292, 9.08], [9.329, 6.834, 13.258], [6.517, 6.052, 10.418], [5.508, 2.968, 6.448], [0.799, 5.909, 11.94], [10.183, 0.298, 5.981], [0.75, 9.684, 6.544], [4.953, 0.424, 5.912], [7.621, 7.248, 9.894], [9.308, 1.839, 7.929], [1.749, 4.643, 11.525], [10.428, 10.485, 10.714], [5.526, 10.248, 16.196], [0.666, 5.363, 5.472], [6.073, 1.426, 6.594], [3.725, 6.947, 6.777], [9.153, 5.271, 6.746], [5.13, 4.514, 8.586], [2.049, 4.895, 9.919], [9.73, 3.163, 11.618], [10.303, 4.247, 6.287], [4.221, 5.457, 6.32], [9.76, 3.25, 9.987], [1.072, 0.089, 9.52], [2.044, 9.855, 16.51], [6.32, 4.594, 9.697], [3.804, 10.355, 8.179], [0.371, 0.524, 13.52], [2.442, 7.147, 5.841], [4.506, 8.368, 6.54], [0.769, 9.697, 8.177], [0.193, 8.203, 6.078], [0.078, 10.017, 12.336], [8.879, 2.008, 12.248], [7.91, 7.113, 8.241], [4.909, 0.551, 9.129], [1.193, 8.812, 12.271], [7.689, 4.542, 8.812], [3.053, 4.769, 12.44], [3.37, 6.848, 8.374], [5.578, 0.529, 10.66], [9.062, 6.819, 10.605], [9.208, 9.16, 16.555], [0.825, 6.448, 22.87], [0.817, 2.446, 21.302], [0.825, 4.971, 21.486], [4.323, 1.194, 22.882], [9.38, 3.762, 19.697], [2.851, 8.072, 16.492], [2.575, 5.298, 23.302], [0.696, 2.895, 19.094], [4.172, 7.823, 15.004], [5.268, 4.294, 14.401], [6.072, 3.858, 21.776], [6.075, 0.046, 23.308], [0.821, 1.191, 22.881], [7.821, 10.225, 21.487], [4.112, 1.541, 14.79], [2.616, 3.532, 19.631], [9.502, 6.441, 18.975], [7.077, 6.328, 18.242], [1.181, 5.253, 16.204], [5.253, 10.052, 18.213], [7.823, 6.447, 22.872], [4.32, 7.695, 21.294], [0.823, 10.226, 21.48], [6.201, 3.682, 16.27], [2.572, 2.488, 23.256], [7.818, 2.448, 21.296], [8.82, 8.708, 15.042], [0.656, 10.398, 18.136], [6.076, 7.737, 23.25], [7.822, 1.196, 22.88], [4.324, 10.222, 21.493], [2.573, 3.856, 21.78], [1.448, 1.666, 17.702], [1.841, 9.142, 19.239], [6.452, 1.133, 18.603], [0.293, 4.237, 17.706], [6.073, 9.109, 21.778], [9.572, 9.112, 21.766], [3.682, 3.345, 13.892], [4.4, 2.6, 19.125], [9.714, 0.19, 16.441], [4.324, 6.442, 22.877], [2.567, 7.74, 23.247], [9.565, 2.492, 23.258], [7.819, 7.697, 21.287], [8.746, 5.188, 17.537], [7.181, 5.374, 15.843], [9.574, 5.302, 23.3], [4.322, 4.971, 21.487], [6.213, 8.943, 19.655], [9.573, 7.743, 23.237], [0.69, 7.491, 19.138], [4.32, 2.444, 21.297], [2.572, 9.108, 21.772], [1.941, 6.546, 17.781], [9.796, 5.639, 15.901], [6.136, 3.527, 19.714], [7.838, 8.868, 17.37], [7.893, 7.852, 19.19], [9.574, 0.048, 23.298], [6.073, 5.296, 23.3], [9.645, 8.948, 19.65], [-0.037, 8.439, 17.302], [7.931, 2.275, 19.234], [2.568, 0.046, 23.301], [4.49, 8.177, 17.668], [7.822, 4.975, 21.484], [0.825, 7.697, 21.283], [6.07, 2.488, 23.251], [9.571, 3.86, 21.781], [7.844, 3.367, 17.478], [3.848, 0.741, 18.78], [6.97, 7.687, 13.482], [6.14, 7.694, 16.058], [9.792, 1.27, 19.069], [1.736, 6.863, 15.206], [6.697, 1.989, 15.303], [2.958, 6.922, 13.456], [8.548, 0.896, 14.234], [1.728, 1.211, 15.44], [4.608, 3.531, 17.347], [8.071, 0.29, 10.513], [7.18, 5.365, 13.634], [6.289, 0.113, 13.677], [4.791, 6.521, 19.27], [5.697, 9.09, 12.165], [2.086, 3.738, 15.054]]}, "run_times": ["melt and quench of 2 cells with the learned potential PET-MAD, 64 runs (159 atoms): 2,047 to 5,089 s each on 4 vCPUs (AMD EPYC, Intel Xeon).", "r²SCAN relaxation, 128 runs (159 atoms): 94 to 1,174 s each on 16 vCPUs (AMD EPYC, Intel Xeon).", "HSE06 single point, 4 runs (159 atoms): 416 to 817 s each on 16 vCPUs (AMD EPYC, Intel Xeon)."]}